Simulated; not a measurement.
{"formula": "CrMnRh2", "space_group": "P4/mmm", "property": "orbital make-up of the electronic states", "method": {"name": "r²SCAN, with Löwdin's projections of the states", "program": "our DFT code", "known_error": "In our tests on 61 crystals, our DFT code and VASP agreed within 0.05 eV on a centre and 1 point on a share nine times in ten, but another choice of orbitals often changes a share by 10 to 60% of itself, and typically moves a centre by 0.1 eV, or by 0.3 for an early metal's d and 0.7 for a metal's p."}, "notes": ["Our DFT code projects the states on free atoms' orbitals, made orthogonal by Löwdin's method, and our own script averages over energy, so counts and shares are approximate.", "A shell's centre is the mean energy of the middle 80% of its filled states, over all its element's atoms, and its marks are the means around their 10% and 90% points. Its count includes its share of the bonds, so a formally empty shell has one too.", "Energies are from the Fermi level, and states are counted down to −12 eV, or −17 for Cr 3d. A shell may have gaps between its marks, so its centre is a mean and needn't be a level. Weight in a distant band can pull a mark far out, and the centre too.", "Densities of states are of both spins, and are converged to about 5%, except beside narrow peaks and in dips. Those at the Fermi level are averaged over about 0.1 eV, so beside a steep edge they take in its tail.", "The rest of the states lies in shells that aren't named, such as most elements' outer s, or in no orbital, as between the atoms. Most metals' empty p shells aren't projected on, so their neighbours' counts and shares take in part of that weight.", "The remaining notes are on the crystal's structure and ground state.", "r²SCAN can give a metal moments that are too large, or that the real one lacks, and can choose the wrong order."], "values": {"filled_shells": {"Cr 3d": {"electrons_per_atom": 4.9, "centre_eV": -2.05, "lower_mark_eV": -4.4, "upper_mark_eV": -0.5}, "Mn 3d": {"electrons_per_atom": 5.5, "centre_eV": -2.9, "lower_mark_eV": -4.6, "upper_mark_eV": -1.0}, "Rh 4d": {"electrons_per_atom": 8.3, "centre_eV": -2.77, "lower_mark_eV": -4.7, "upper_mark_eV": -0.8}}, "states_at_the_fermi_level_per_eV_per_atom": 1.08, "mean_states_per_eV_per_atom_in_ranges_from_the_fermi_level": {"−1.5 to 0 eV": 1.29, "−0.3 to 0 eV": 1.03, "0 to 0.3 eV": 1.02, "0 to 1.5 eV": 0.49}, "shares_at_the_fermi_level_percent": {"Rh 4d": 45, "Cr 3d": 19, "Mn 3d": 17, "the rest": 18}, "states_at_the_fermi_level_per_eV_per_atom_of_its_element": {"Cr 3d": 0.83, "Mn 3d": 0.74, "Rh 4d": 0.97}}, "structure": {"cell": {"a": 3.871, "c": 3.636}, "sites": [["Cr", "1a", 0, 0, 0], ["Mn", "1c", 0.5, 0.5, 0], ["Rh", "2e", 0, 0.5, 0.5]], "relaxed_in": "r²SCAN", "starting_structure": "a calculated one from the Alexandria database"}, "ground_state": {"method": "r²SCAN", "program": "our DFT code", "energy_above_hull_meV_per_atom": 0, "magnetic_order": "ferrimagnetic"}, "notes_on_the_results": {"notes": ["Within 1.5 eV of the Fermi level the density of states, per eV and atom and averaged over about 0.1 eV, is highest (1.64) at the lower end of that range. Within 1.5 eV of the Fermi level it is lowest (0.14) at the upper end of that range."]}, "run_times": {"this_property": ["Our DFT code, r²SCAN single point with density of states (4 atoms, 810 k-points, 5,202-point k-mesh for the density of states, spin-polarised): 54 s on 4 vCPUs (AMD EPYC)."]}}